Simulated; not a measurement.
{"formula": "Rh2ZnIn2", "space_group": "Immm", "property": "orbital make-up of the electronic states", "method": {"name": "r²SCAN, with Löwdin's projections of the states", "program": "our DFT code", "known_error": "In our tests on 61 crystals, our DFT code and VASP agreed within 0.05 eV on a centre and 1 point on a share nine times in ten, but another choice of orbitals often changes a share by 10 to 60% of itself, and typically moves a centre by 0.1 eV, or by 0.3 for an early metal's d and 0.7 for a metal's p."}, "notes": ["Our DFT code projects the states on free atoms' orbitals, made orthogonal by Löwdin's method, and our own script averages over energy, so counts and shares are approximate.", "A shell's centre is the mean energy of the middle 80% of its filled states, over all its element's atoms, and its marks are the means around their 10% and 90% points. Its count includes its share of the bonds, so a formally empty shell has one too.", "In our tests against measurement (in arXiv:1505.05245 and arXiv:2007.11150), r²SCAN put the d states of Zn and Cd 1.6 to 3.2 eV too high.", "Energies are from the Fermi level, and states are counted down to −12 eV, or −17 for Zn 3d, In 5s and In 5p. A shell may have gaps between its marks, so its centre is a mean and needn't be a level. Weight in a distant band can pull a mark far out, and the centre too.", "Densities of states are of both spins, and are converged to about 5%, except beside narrow peaks and in dips. Those at the Fermi level are averaged over about 0.1 eV, so beside a steep edge they take in its tail.", "The rest of the states lies in shells that aren't named, such as most elements' outer s, or in no orbital, as between the atoms. Most metals' empty p shells aren't projected on, so their neighbours' counts and shares take in part of that weight.", "These states are calculated without spin–orbit coupling, which would split In 5p."], "values": {"filled_shells": {"Rh 4d": {"electrons_per_atom": 8.6, "centre_eV": -2.31, "lower_mark_eV": -4.3, "upper_mark_eV": -1.0}, "Zn 3d": {"electrons_per_atom": 10.0, "centre_eV": -7.27, "lower_mark_eV": -7.5, "upper_mark_eV": -6.7}, "In 5s": {"electrons_per_atom": 1.1, "centre_eV": -5.97, "lower_mark_eV": -8.4, "upper_mark_eV": -2.3}, "In 5p": {"electrons_per_atom": 2.1, "centre_eV": -3.55, "lower_mark_eV": -7.2, "upper_mark_eV": -0.9}}, "states_at_the_fermi_level_per_eV_per_atom": 0.31, "mean_states_per_eV_per_atom_in_ranges_from_the_fermi_level": {"−1.5 to 0 eV": 0.67, "−0.3 to 0 eV": 0.32, "0 to 0.3 eV": 0.32, "0 to 1.5 eV": 0.36}, "shares_at_the_fermi_level_percent": {"Rh 4d": 47, "In 5p": 36, "In 5s": 7, "Zn 3d": 1, "the rest": 10}, "states_at_the_fermi_level_per_eV_per_atom_of_its_element": {"Rh 4d": 0.37, "Zn 3d": 0.011, "In 5s": 0.054, "In 5p": 0.28}}, "structure": {"cell": {"a": 3.907, "b": 5.803, "c": 7.605}, "sites": [["Rh", "4g", 0, 0.2657, 0], ["Zn", "2b", 0, 0.5, 0.5], ["In", "4i", 0, 0, 0.2995]], "relaxed_in": "r²SCAN", "starting_structure": "a calculated one from the Alexandria database"}, "ground_state": {"method": "r²SCAN", "program": "our DFT code", "energy_above_hull_meV_per_atom": 47, "magnetic_order": "none"}, "notes_on_the_results": {"notes": ["Within 1.5 eV of the Fermi level the density of states, per eV and atom and averaged over about 0.1 eV, is highest (1.56) at the lower end of that range. Within 1.5 eV of the Fermi level it is lowest (0.31) at the Fermi level."]}, "run_times": {"this_property": ["Our DFT code, r²SCAN single point with density of states (5 atoms, 11×11×11 k-mesh, 20×20×20 k-mesh for the density of states): 25 s on 16 vCPUs (AMD EPYC)."]}}